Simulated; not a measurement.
{"formula": "Ag2CdSnS4", "space_group": "I-42m", "property": "electric field gradients and quadrupole couplings", "method": {"name": "r²SCAN+rVV10", "program": "dft", "known_error": "In our tests on 74 crystals, 83 quadrupole couplings of various elements lay typically 10% from the measured ones, and within 25% four times in five, though small ones can be far off."}, "notes": ["The gradients are for atoms at rest. Vzz is the tensor's principal value of largest size. A coupling is the size of eQVzz/h, for the isotope's tabulated quadrupole moment Q (Stone, IAEA, INDC(NDS)-0833, 2021).", "Spin–orbit coupling is left out, which can move the gradients at and beside Sn. In our tests it moved some heavy elements' by next to nothing, and Bi's in Bi₂Se₃ by over half.", "The remaining notes are on the crystal's structure and ground state.", "r²SCAN+rVV10 puts Cu's and Ag's filled d levels too high, so such a compound's gap is typically 0.6 to 1.1 eV too narrow, and can close."], "caution": "The crystal's structure or ground state is in some doubt; see the notes after the results.", "structure": {"cell": {"a": 5.704, "c": 11.89}, "sites": [["Ag", "4d", 0, 0.5, 0.25], ["Cd", "2a", 0, 0, 0], ["Sn", "2b", 0, 0, 0.5], ["S", "8i", 0.24, 0.24, 0.3784]], "relaxed_in": "r²SCAN+rVV10", "starting_structure": "a calculated one from the Alexandria database"}, "values": {"sites": {"Ag": {"Vzz_1e21_V_per_m2": -3.74, "asymmetry": 0.0}, "Cd": {"Vzz_1e21_V_per_m2": 4.15, "asymmetry": 0.0}, "Sn": {"Vzz_1e21_V_per_m2": 0.4, "asymmetry": 0.0}, "S": {"Vzz_1e21_V_per_m2": 11.3, "asymmetry": 0.46, "Vzz_axis": "towards a neighbouring Sn", "isotope": "33S", "quadrupole_coupling_size_MHz": 18.9, "highest_NQR_line_MHz": 9.78}}}, "ground_state": {"method": "r²SCAN+rVV10", "program": "dft", "energy_above_hull_meV_per_atom": 14, "magnetic_order": "none"}, "notes_on_the_results": {"notes": ["By Löwdin's projections, S's p orbital along the axis of Vzz holds 1.40 electrons, and the two across it 1.75 each on average. These counts move charge from anions to cations, so they compare only between sites with like neighbours, and to about 0.03 electron. They can explain a change of tens of percent in a gradient, but no smaller one.", "The remaining notes are on the crystal's structure and ground state.", "Another structure of this formula, one from OQMD in space group Pc, lies 7 meV per atom below the crystal."]}, "run_times": {"this_property": ["r²SCAN+rVV10 single point with electric field gradients (8 atoms, 200 k-points): 23 s on 4 vCPUs (AMD EPYC).", "r²SCAN+rVV10 single point (8 atoms, 200 k-points): 11 s on 4 vCPUs (AMD EPYC).", "Together these used 2.3 vCPU-minutes."]}}